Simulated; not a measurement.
{"material": "amorphous Si₀.₈P₀.₂O₂.₁ on monolayer MoSe₂", "family": "amorphous insulators on monolayer channels", "design": {"channel": "MoSe2", "host": "Si", "guest": "P", "share": 0.2, "nitrogen": 0}, "what": "one cell of amorphous Si₀.₈P₀.₂O₂.₁", "formula": "O84P8Si32", "method": "Quenched from the melt with the learned potential PET-MAD, which also gave the vibrations, and relaxed with its cell in r²SCAN (our DFT code). The gap with vibrations is from one snapshot, so its difference from the gap at rest is noisy. A gap is at Γ. It passes over one filled level for every 20 anions, and up to as many empty ones that are spread over fewer than ten atoms. The optical permittivity is from r²SCAN in VASP.", "check_against_measurements": {"summary": "This method failed its check, against 20 barriers for holes by photoemission on MoS₂ and WS₂ of one or more layers. A change of insulator was 1.31 eV off (root mean square), where 0.5 was allowed and predicting no change gives 1.28. The values were 1.0 eV off, and the worst, one each of TiO₂ and ZnO, 2.5 eV. Three changes of channel on silica were 0.95 eV off, against 0.57. Six conduction edges by internal photoemission were from 0.4 eV too low to 1.4 eV too high. These figures are from before hydrogen was tethered to the anions in the melt. The channel's gap, which the barrier for electrons subtracts, is unchecked, as are the density, the permittivity and the bonds.", "properties": {}}, "caveats": ["By our own rule, a cell is partly crystallised if its cations' strongest Bragg peak is over half a perfect crystal's. Glassy ones have 0.15 to 0.4 of it, and some lie between.", "The hybrid's gaps of these glasses can miss those of real films by about 2 eV either way. Silica's is 9.9 eV against a measured 8.9 (Afanas'ev and Stesmans, 2000)."], "quench_ps": 13.8, "partly_crystallised": false, "density_g_cm3": 2.269, "optical_permittivity_zz": 2.147, "gap_ev": {"r2scan": 5.458, "hse06": 6.586, "dielectric_dependent_pbe0": 9.61, "dielectric_dependent_pbe0_with_vibrations": 9.001}, "cations": {"P": {"anions_around": 4.0, "median_bond_angstrom": 1.551}, "Si": {"anions_around": 4.062, "median_bond_angstrom": 1.62}}, "largest_force_left_ev_angstrom": 0.023, "structure_from_learned_potential": {"lattice_angstrom": [[12.208, 0.0, 0.0], [0.0, 12.208, 0.0], [0.0, 0.0, 12.208]], "sites_fractional": [["O", 0.6143, 0.0987, 0.293], ["O", 0.2629, 0.117, 0.3424], ["O", 0.5151, 0.9102, 0.2862], ["O", 0.1323, 0.7959, 0.2445], ["O", 0.6887, 0.4698, 0.414], ["O", 0.714, 0.2156, 0.4398], ["O", 0.1789, 0.7217, 0.8528], ["Si", 0.1709, 0.367, 0.6235], ["O", 0.8332, 0.5132, 0.2726], ["O", 0.8205, 0.049, 0.5337], ["O", 0.4921, 0.4119, 0.4931], ["O", 0.418, 0.7509, 0.3987], ["O", 0.6022, 0.16, 0.7443], ["O", 0.5829, 0.6788, 0.9346], ["Si", 0.3875, 0.5094, 0.8805], ["O", 0.3899, 0.3867, 0.8348], ["Si", 0.4741, 0.7155, 0.862], ["Si", 0.4044, 0.9035, 0.713], ["O", 0.1444, 0.596, 0.4291], ["O", 0.4487, 0.026, 0.6931], ["O", 0.2078, 0.8741, 0.0425], ["Si", 0.5657, 0.4226, 0.3848], ["Si", 0.2229, 0.2861, 0.1015], ["Si", 0.9365, 0.6114, 0.6886], ["Si", 0.8184, 0.1798, 0.5125], ["O", 0.9298, 0.3457, 0.1112], ["Si", 0.2519, 0.6714, 0.9486], ["O", 0.0784, 0.0795, 0.5001], ["O", 0.7742, 0.8087, 0.7835], ["P", 0.1949, 0.0013, 0.0411], ["Si", 0.9989, 0.4005, 0.8014], ["Si", 0.0248, 0.425, 0.0594], ["O", 0.2317, 0.4203, 0.3628], ["O", 0.0672, 0.8936, 0.8197], ["O", 0.9775, 0.6739, 0.2845], ["O", 0.4477, 0.2399, 0.6255], ["P", 0.023, 0.7905, 0.3158], ["O", 0.8308, 0.6202, 0.4513], ["O", 0.725, 0.3205, 0.8142], ["O", 0.1085, 0.786, 0.6461], ["Si", 0.8166, 0.2448, 0.7554], ["O", 0.938, 0.2817, 0.7956], ["P", 0.1322, 0.4753, 0.4108], ["O", 0.2993, 0.3946, 0.6077], ["O", 0.9968, 0.5373, 0.1264], ["O", 0.3185, 0.2768, 0.0076], ["P", 0.7665, 0.5623, 0.3714], ["O", 0.2806, 0.0596, 0.1005], ["O", 0.7789, 0.8328, 0.5767], ["O", 0.3726, 0.7291, 0.9497], ["Si", 0.253, 0.2595, 0.3435], ["Si", 0.4712, 0.1515, 0.7218], ["O", 0.6811, 0.6435, 0.3071], ["Si", 0.6708, 0.2162, 0.3148], ["P", 0.1594, 0.1102, 0.5919], ["O", 0.5134, 0.7084, 0.2137], ["O", 0.6392, 0.0062, 0.8817], ["O", 0.2884, 0.9132, 0.4239], ["O", 0.1557, 0.2335, 0.6103], ["Si", 0.1689, 0.9735, 0.8011], ["O", 0.5424, 0.2904, 0.9501], ["O", 0.6247, 0.5686, 0.1251], ["Si", 0.1135, 0.7027, 0.5339], ["Si", 0.6673, 0.3358, 0.9327], ["O", 0.0737, 0.0061, 0.0865], ["O", 0.1527, 0.399, 0.0836], ["O", 0.0299, 0.4621, 0.3324], ["O", 0.4052, 0.8481, 0.5939], ["Si", 0.9638, 0.5481, 0.253], ["P", 0.7403, 0.7535, 0.6804], ["O", 0.6239, 0.7216, 0.6631], ["O", 0.6694, 0.4687, 0.949], ["O", 0.4008, 0.1784, 0.831], ["O", 0.6735, 0.9888, 0.6744], ["O", 0.4532, 0.0539, 0.4336], ["Si", 0.2198, 0.7882, 0.146], ["O", 0.13, 0.0598, 0.7022], ["O", 0.0106, 0.4355, 0.9283], ["P", 0.6765, 0.0583, 0.7817], ["O", 0.4395, 0.6009, 0.7978], ["Si", 0.5588, 0.0046, 0.3695], ["O", 0.9468, 0.8784, 0.2913], ["O", 0.5777, 0.313, 0.3137], ["Si", 0.0274, 0.1156, 0.1467], ["O", 0.8143, 0.6485, 0.6588], ["O", 0.3366, 0.8123, 0.2016], ["O", 0.0235, 0.6154, 0.5881], ["O", 0.4755, 0.8283, 0.7949], ["O", 0.7671, 0.2464, 0.2296], ["Si", 0.835, 0.2526, 0.1147], ["O", 0.7458, 0.275, 0.0206], ["O", 0.1197, 0.394, 0.7411], ["Si", 0.036, 0.1593, 0.3939], ["O", 0.9253, 0.211, 0.4411], ["O", 0.2486, 0.7195, 0.5282], ["Si", 0.0823, 0.7688, 0.7741], ["O", 0.2654, 0.5426, 0.9173], ["O", 0.927, 0.486, 0.7326], ["O", 0.9051, 0.1402, 0.1021], ["O", 0.643, 0.9568, 0.4587], ["O", 0.0589, 0.7839, 0.4376], ["O", 0.793, 0.1159, 0.7874], ["O", 0.8139, 0.2514, 0.6232], ["O", 0.2746, 0.076, 0.5569], ["Si", 0.7306, 0.9536, 0.5588], ["Si", 0.4404, 0.8026, 0.2799], ["O", 0.1229, 0.2555, 0.3787], ["Si", 0.3977, 0.3299, 0.5429], ["Si", 0.3368, 0.8054, 0.4904], ["O", 0.2809, 0.9183, 0.7622], ["P", 0.5822, 0.6085, 0.2352], ["O", 0.3475, 0.2692, 0.4382], ["O", 0.2854, 0.2837, 0.2173], ["O", 0.9819, 0.6855, 0.7896], ["O", 0.0207, 0.0998, 0.2784], ["O", 0.1163, 0.2048, 0.106], ["O", 0.1002, 0.4191, 0.5231], ["Si", 0.3218, 0.0413, 0.4301], ["Si", 0.5862, 0.5601, 0.9934], ["O", 0.1878, 0.0376, 0.9169], ["O", 0.5189, 0.5189, 0.2979], ["Si", 0.4129, 0.2811, 0.9139], ["O", 0.4635, 0.5106, 0.9925], ["O", 0.2089, 0.6767, 0.0757]]}, "structure_after_r2scan": {"lattice_angstrom": [[12.096, -0.15, 0.227], [-0.15, 12.734, 0.379], [0.227, 0.379, 11.848]], "sites_fractional": [["O", 0.608, 0.1026, 0.2973], ["O", 0.2605, 0.1037, 0.3322], ["O", 0.5307, 0.9089, 0.2889], ["O", 0.1565, 0.7773, 0.2508], ["O", 0.6871, 0.4561, 0.4084], ["O", 0.7025, 0.2121, 0.4472], ["O", 0.1878, 0.7184, 0.8505], ["Si", 0.1593, 0.353, 0.6186], ["O", 0.8416, 0.5162, 0.2752], ["O", 0.8138, 0.0532, 0.5414], ["O", 0.4828, 0.4042, 0.4848], ["O", 0.4112, 0.7606, 0.3996], ["O", 0.5989, 0.1568, 0.7385], ["O", 0.6033, 0.6772, 0.9263], ["Si", 0.4055, 0.5183, 0.8686], ["O", 0.4079, 0.4014, 0.8223], ["Si", 0.5142, 0.7181, 0.8261], ["Si", 0.3994, 0.9089, 0.7123], ["O", 0.141, 0.5995, 0.44], ["O", 0.4359, 0.0322, 0.6975], ["O", 0.2029, 0.8797, 0.0463], ["Si", 0.5631, 0.4166, 0.3753], ["Si", 0.2209, 0.2945, 0.0934], ["Si", 0.9286, 0.6101, 0.7067], ["Si", 0.8114, 0.1801, 0.5144], ["O", 0.9311, 0.3484, 0.1227], ["Si", 0.276, 0.6715, 0.9371], ["O", 0.0637, 0.0818, 0.4978], ["O", 0.7948, 0.8182, 0.8058], ["P", 0.1924, 0.002, 0.0384], ["Si", 0.9875, 0.3986, 0.8031], ["Si", 0.0255, 0.4286, 0.0618], ["O", 0.2472, 0.448, 0.3629], ["O", 0.0615, 0.8746, 0.8318], ["O", 0.9818, 0.675, 0.2774], ["O", 0.4473, 0.2288, 0.6093], ["P", 0.0367, 0.783, 0.3089], ["O", 0.8236, 0.5971, 0.4676], ["O", 0.7138, 0.3227, 0.8068], ["O", 0.0936, 0.7806, 0.6489], ["Si", 0.8071, 0.2458, 0.7603], ["O", 0.9253, 0.2838, 0.8051], ["P", 0.1426, 0.4866, 0.4093], ["O", 0.2911, 0.3693, 0.6057], ["O", 0.9998, 0.5401, 0.1165], ["O", 0.3136, 0.2902, 0.9935], ["P", 0.7683, 0.5512, 0.3764], ["O", 0.2812, 0.0597, 0.0886], ["O", 0.7603, 0.8388, 0.5947], ["O", 0.3994, 0.7197, 0.9245], ["Si", 0.2571, 0.2331, 0.3314], ["Si", 0.4665, 0.1516, 0.7188], ["O", 0.6875, 0.6349, 0.3113], ["Si", 0.6639, 0.2155, 0.3179], ["P", 0.1429, 0.1062, 0.5918], ["O", 0.5261, 0.7105, 0.2214], ["O", 0.6186, 0.0186, 0.9041], ["O", 0.2685, 0.9088, 0.4289], ["O", 0.1367, 0.2227, 0.6147], ["Si", 0.1577, 0.9603, 0.8022], ["O", 0.5411, 0.2974, 0.9546], ["O", 0.6344, 0.5779, 0.1214], ["Si", 0.108, 0.6975, 0.5401], ["Si", 0.6671, 0.344, 0.933], ["O", 0.0709, 0.0143, 0.0875], ["O", 0.1523, 0.4025, 0.0876], ["O", 0.0439, 0.4745, 0.3259], ["O", 0.3993, 0.8591, 0.5898], ["Si", 0.9727, 0.5546, 0.248], ["P", 0.747, 0.7649, 0.7128], ["O", 0.6246, 0.7287, 0.7207], ["O", 0.6785, 0.4703, 0.9485], ["O", 0.4015, 0.1944, 0.8271], ["O", 0.6718, 0.9874, 0.6988], ["O", 0.4416, 0.0396, 0.4317], ["Si", 0.239, 0.7883, 0.1398], ["O", 0.1101, 0.0439, 0.7016], ["O", 0.0109, 0.4317, 0.9282], ["P", 0.6658, 0.0634, 0.7973], ["O", 0.4658, 0.6038, 0.7777], ["Si", 0.5561, 0.0021, 0.3735], ["O", 0.9732, 0.8728, 0.2707], ["O", 0.5762, 0.312, 0.3073], ["Si", 0.0258, 0.1214, 0.1385], ["O", 0.8108, 0.6631, 0.68], ["O", 0.3579, 0.8218, 0.1871], ["O", 0.0166, 0.6113, 0.6011], ["O", 0.4812, 0.8413, 0.7859], ["O", 0.768, 0.2415, 0.2328], ["Si", 0.8373, 0.2568, 0.1135], ["O", 0.7496, 0.2841, 0.0185], ["O", 0.1065, 0.3858, 0.7361], ["Si", 0.0292, 0.1648, 0.3885], ["O", 0.9188, 0.2161, 0.4347], ["O", 0.2452, 0.7168, 0.5416], ["Si", 0.0806, 0.7577, 0.784], ["O", 0.2812, 0.5475, 0.9082], ["O", 0.91, 0.4855, 0.7445], ["O", 0.9062, 0.1514, 0.091], ["O", 0.6342, 0.9643, 0.4748], ["O", 0.0544, 0.775, 0.4377], ["O", 0.7824, 0.1218, 0.8034], ["O", 0.8141, 0.2479, 0.6241], ["O", 0.2598, 0.0763, 0.553], ["Si", 0.7219, 0.9592, 0.5752], ["Si", 0.4529, 0.8063, 0.2761], ["O", 0.1284, 0.2512, 0.3704], ["Si", 0.3891, 0.3177, 0.5323], ["Si", 0.328, 0.8076, 0.4946], ["O", 0.2711, 0.9131, 0.7586], ["P", 0.5899, 0.6107, 0.2346], ["O", 0.3423, 0.2614, 0.4258], ["O", 0.2883, 0.2834, 0.2083], ["O", 0.9834, 0.6691, 0.8102], ["O", 0.0131, 0.1064, 0.2753], ["O", 0.119, 0.2089, 0.0958], ["O", 0.0972, 0.4133, 0.5166], ["Si", 0.3098, 0.0293, 0.4306], ["Si", 0.5979, 0.5625, 0.9873], ["O", 0.1803, 0.0317, 0.9082], ["O", 0.521, 0.5179, 0.293], ["Si", 0.417, 0.2945, 0.9035], ["O", 0.4746, 0.5122, 0.9871], ["O", 0.2356, 0.6843, 0.07]]}, "run_times": ["r²SCAN and HSE06 on the channel in our DFT code, 2 runs (3 to 12 atoms): 10 to 58 s each on 16 vCPUs (AMD EPYC).", "melt, quench and vibrations of the glass with PET-MAD, 6 runs (124 atoms): 1,257 to 6,115 s each on 4 vCPUs (AMD EPYC, Intel Xeon).", "r²SCAN relaxation of the glass in our DFT code, 6 runs (124 atoms): 129 to 330 s each on 16 vCPUs (AMD EPYC, Intel Xeon).", "levels of the glass in our DFT code, once with HSE06 and twice with dielectric-dependent PBE0, 6 runs (124 atoms): 301 to 378 s each on 16 vCPUs (AMD EPYC).", "melt and quench of the film with PET-MAD, 16 runs (136 atoms): 2,021 to 2,510 s each on 4 vCPUs (AMD EPYC).", "relaxation of the sheet on the film with PET-MAD and D3, 16 runs (172 atoms): 573 to 1,009 s each on 4 vCPUs (AMD EPYC).", "r²SCAN+rVV10 relaxation of the stack in our DFT code, 16 runs (172 atoms): 79 to 192 s each on 16 vCPUs (AMD EPYC, Intel Xeon)."]}